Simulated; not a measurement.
{"formula": "Ag5Sn", "space_group": "C2", "property": "relaxed structure and formation energy", "method": {"name": "r²SCAN", "program": "dft", "known_error": "On alloys and other crystals with few anions or none in our tests, it missed measured formation enthalpies by 0.05 eV per atom and volumes by 1.5% on average. Its competing phases and elements may have used one too. Put on one zero, their energies agreed within 0.13 meV per atom in nine of ten, but about one magnetic run in fifty ended in another state."}, "notes": ["A learned potential took the relaxation's first steps, and DFT finished it. No distortion of lower symmetry was looked for, except any that an order of spins or orbitals brings, so the crystal may be unstable against one.", "The values with spin–orbit coupling rest on a further run, with no atom moved. All the others leave it out.", "The hull is built from a list of measured and predicted phases of these elements, in the same method. Most of those were relaxed by a learned potential and then loosely by DFT, which in a few left the potential's cell as it was.", "In our tests the cohesive energies of 22 transition metals missed by 0.4 eV per atom on average, and a compound carries its elements' errors in proportion.", "The states at the Fermi level are averaged over about 0.1 eV.", "A label such as Ag1 counts that element's sites, in the structure's order.", "The formation energy is relative to fcc Ag and grey Sn.", "Our list of phases has no other structure of this formula, so none was compared.", "r²SCAN puts grey tin, the reference for Sn, about 0.1 eV per atom too far below white tin, the metal (against the real difference in Mehl et al., arXiv:2010.07168). So a metal's formation energy can be about 0.1 eV too high for each Sn atom, as our fit to measured intermetallics also finds, with a wide scatter. That changes its energy above the hull only where elemental Sn is a competing phase."], "values": {"formation_energy_eV_per_atom": 0.015, "energy_above_hull_meV_per_atom": 15, "cohesive_energy_eV_per_atom": 2.92, "band_gap_eV": 0.0, "states_at_fermi_level_per_eV_per_atom": 0.29, "unenhanced_sommerfeld_coefficient_mJ_per_K2_per_mol_of_atoms": 0.68, "density_g_per_cm3": 9.98, "volume_Å3_per_atom": 18.24, "magnetic_order": "none", "formation_energy_with_spin_orbit_eV_per_atom": 0.017, "band_gap_with_spin_orbit_eV": 0.0, "states_at_fermi_level_with_spin_orbit_per_eV_per_atom": 0.29, "dimensions_of_bonding": 3, "is_polar": false, "nearest_neighbours_Å": {"Ag–Ag": 2.93, "Ag–Sn": 2.95}, "neighbours": {"Ag1": "10 Ag at 2.93 to 2.98 Å and 2 Sn at 2.95 Å [anticuboctahedron]", "Ag2": "10 Ag at 2.93 to 2.98 Å and 2 Sn at 2.95 and 2.96 Å [anticuboctahedron]", "Ag3": "9 Ag at 2.94 to 2.97 Å and 3 Sn (1 at 2.95, 1 at 2.96 and 1 at 2.97 Å) [anticuboctahedron]", "Sn": "12 Ag (6 at 2.95, 4 at 2.96 and 2 at 2.97 Å) [anticuboctahedron]"}, "lowest_mixture_of_other_formulas": [{"formula": "Ag", "share_of_atoms": 0.833}, {"formula": "Sn", "share_of_atoms": 0.167}], "energy_above_that_mixture_meV_per_atom": 15}, "structure": {"cell": {"a": 8.908, "b": 5.112, "c": 5.653, "beta": 121.75}, "sites": [["Ag", "2a", 0, 0, 0], ["Ag", "4c", 0.1654, 0.5034, 1.0002], ["Ag", "4c", 0.1664, 0.6673, 0.4993], ["Sn", "2b", 0, 0.167, 0.5]], "relaxed_in": "r²SCAN", "before_relaxation": {"source": "a calculated one from the Alexandria database", "space_group": "C2", "cell": {"a": 8.963, "b": 5.209, "c": 5.656, "beta": 121.02}, "sites": [["Ag", "2a", 0, 0, 0], ["Ag", "4c", 0.1652, 0.5046, 0.9992], ["Ag", "4c", 0.1674, 0.6695, 0.5019], ["Sn", "2b", 0, 0.1698, 0.5]]}}, "notes_on_the_results": {"notes": ["The crystal's structure is within 0.1 Å of space group R32.", "No lower state came from starting with parallel spins."]}, "run_times": {"relaxation_and_ground_state": ["The learned potential PET-MAD, first guess at the structure, which DFT may not use (6 atoms): 11 s on 4 vCPUs (AMD EPYC).", "r²SCAN single point, 4 runs (6 atoms): from 13 s (84 k-points, spin-polarised) to 27 s (294 k-points, spin-polarised, light settings) on 4 vCPUs (AMD EPYC), summing to 76 s.", "r²SCAN relaxation, 2 runs (6 atoms): 18 s (336 k-points, 8 steps) and 30 s (864 k-points, 6 steps) on 16 vCPUs (AMD EPYC).", "r²SCAN single point with band energies (6 atoms, 400 k-points, bands at 549 k-points): 20 s on 16 vCPUs (AMD EPYC).", "r²SCAN single point with density of states (6 atoms, 180 k-points, 1,440-point k-mesh for the density of states): 10 s on 16 vCPUs (AMD EPYC).", "r²SCAN+SOC single point with density of states (6 atoms, 180 k-points, 1,440-point k-mesh for the density of states): 48 s on 16 vCPUs (AMD EPYC).", "Together these used 39 vCPU-minutes."]}}